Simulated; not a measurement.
{"material": "Hf0.5Zr0.5O2 with Be on 9.38% of the cation sites and compensating vacancies on 4.69% of the O sites, stress-free", "series": ["Hf0.5Zr0.5O2 with 3 X on cation sites and 3 anion vacancies, in a cell of 32 formula units, stress-free: the element X changes", "Hf0.5Zr0.5O2 with n Be on cation sites and n anion vacancies, in a cell of 32 formula units, stress-free: the number n changes", "Fluorite oxides with 3 Be on cation sites and 3 anion vacancies, in a cell of 32 formula units, stress-free: the host changes"], "method": "Plane-wave PAW DFT in our DFT code, with static nuclei, in a neutral periodic cell of 32 formula units, Zr15Hf14Be3O61. Structures were searched with the learned potential PET-MAD, which also proposed the steps, and relaxed on r²SCAN+rVV10's forces at the k-point (¼, ¼, ¼). Values in r²SCAN, PBEsol and LDA are each relaxed again in that functional, on its own lattice, and HSE06's are single points on the r²SCAN+rVV10 structures. Energies, gaps and charges are taken on four k-points that include Γ, after a search for lower electronic states, which also tries spin in the main method, and in the others if the gap is narrow. A gap is between the last filled and the first empty level there, a defect's included. The smooth cutoff is centred at 570 eV, or 510 eV in HSE06. The cell's edges are free and its angles held, but for the monoclinic phase's own. The polar phase's long axis is a, its polar and spacer layers alternate along b, and its polar axis is c. Space groups are those of the pure oxides. Each phase was tested for a plateau by relaxing its atoms further, towards 0.001 eV/Å, and then its cell if they moved, and any fall of over 0.5 meV per formula unit was kept. The cations are in one fixed quasi-random arrangement. Coordinations are Hoppe's effective ones, with their weighted bond lengths. PET-MAD tried each compensating vacancy or guest anion on each site in turn, separately in each stress-free phase. With several such vacancies that reaches only a few of their arrangements, so a phase's lowest one may lie several to tens of meV per formula unit under the one that is given. The search for the tetragonal phase leans against forms in which Hf and Zr lose their eighth bond, and of two searches for a sevenfold phase, one that keeps it whole is preferred to one that half collapses. Two cells' levels are lined up by the mean electrostatic potential at their O atoms. There is no vibrational, surface or interface energy.", "known_errors": ["The checks against measurements give mean differences, for r²SCAN+rVV10 unless another method is named. Our marks were set beforehand. A value's is in brackets, and changes between compositions or stresses have to be within 50% of their size, with 80% going the right way.", "The polar phase's lattice constants, against measured ones of HfO2 with Ce, Y or Zr and of ZrO2: 0.6% off on 16 values (mark 1%). This met our marks.", "The HSE06 gap, against a film of Hf0.5Zr0.5O2: 6% too high on 1 value (mark 10%). This met our marks.", "The tetragonal phase's energy over the monoclinic's at 0 K, against the heats of that change in hot HfO2 and ZrO2: 28% too high on 2 values (mark 30%); the change is 98% off. This missed our marks.", "Whether the dopants with which one lab found a high remanent polarisation (Y, La, Sr, Ba, Nd, Sm and Er) favour polar over monoclinic HfO2, at 6.25%, more than those with a low one (Al, Ga, In, Mg, Co and Ni): 42 of 42 pairs go the right way. This met our marks. The order within either group wasn't tested.", "Which way HfO2's phases move with more Y, Sr, Ba, Mg or Ce, against experiment: 5 of 6 go the right way. This met our marks. The wrong one is Mg's.", "Other dopants weren't checked, nor the effects of vacancies or strain.", "VASP's r²SCAN+rVV10 differs by 6% on 23 energies (of 36 meV per formula unit on average).", "In undoped crystals, on 33 energies (of 47 meV per formula unit on average), the differences from the RPA are 6% for r²SCAN+rVV10, 33% for r²SCAN, 13% for PBEsol, 35% for LDA and 50% for HSE06.", "A doped cell's stress-free phases are searched twice, the second time harder. So a lower form may remain.", "Another quasi-random arrangement of the dopants changed 84 energies between phases by 24% on average, and 28 meV per formula unit at most."], "energy_over_the_polar_phase_meV_per_formula_unit": {"monoclinic (P2₁/c)": {"r²SCAN+rVV10": -46.4, "r²SCAN": -63.9, "PBEsol": -58.6, "LDA": -46.7, "HSE06": -78.2, "methods_agree_on_the_sign": "yes"}, "antipolar orthorhombic (Pbca)": {"r²SCAN+rVV10": -24.2, "r²SCAN": -23.7, "PBEsol": -16.8, "LDA": -17.4, "HSE06": -23.5, "methods_agree_on_the_sign": "yes"}, "tetragonal (P4₂/nmc)": {"r²SCAN+rVV10": -70.1, "r²SCAN": -66.3, "PBEsol": -64.9, "LDA": -76.7, "HSE06": -69.3, "methods_agree_on_the_sign": "yes"}}, "lowest_of_these": {"r²SCAN+rVV10": "tetragonal", "r²SCAN": "tetragonal", "PBEsol": "tetragonal", "LDA": "tetragonal", "HSE06": "monoclinic"}, "r²SCAN+rVV10_over_the_polar_phase_in_two_other_quasi_random_arrangements_searched_once_meV_per_formula_unit": [{"monoclinic": -15.6, "antipolar": -20.7, "tetragonal": -60.2}, {"monoclinic": -31.4, "antipolar": -15.0, "tetragonal": -65.2}], "changes": {"from": "Hf0.5Zr0.5O2, stress-free", "the monoclinic (P2₁/c) phase's energy over the polar phase's, in meV per formula unit": {"r²SCAN+rVV10": -7.5, "r²SCAN": -8.2, "PBEsol": -2.2, "LDA": -2.5, "HSE06": -12.6, "methods_agree_on_the_sign": "yes"}, "the antipolar orthorhombic (Pbca) phase's energy over the polar phase's, in meV per formula unit": {"r²SCAN+rVV10": -7.4, "r²SCAN": -10.7, "PBEsol": -2.8, "LDA": -1.5, "HSE06": -13.0, "methods_agree_on_the_sign": "too close to tell"}, "the tetragonal (P4₂/nmc) phase's energy over the polar phase's, in meV per formula unit": {"r²SCAN+rVV10": -124.0, "r²SCAN": -122.7, "PBEsol": -115.4, "LDA": -115.9, "HSE06": -123.5, "methods_agree_on_the_sign": "yes"}, "the polar phase's gap, in eV": {"r²SCAN+rVV10": -0.26, "r²SCAN": -0.26, "PBEsol": -0.2, "LDA": -0.22, "HSE06": -0.26, "methods_agree_on_the_sign": "yes"}, "the polar phase's last filled and first empty levels, in eV": {"HSE06": [0.0, -0.26]}}, "phases": {"polar orthorhombic (Pca2₁)": {"search": "PET-MAD relaxed 483 starts, of which 159 kept this phase, and r²SCAN+rVV10 refined 10.", "r²SCAN+rVV10": {"a_b_c_A": [5.231, 5.005, 5.073], "volume_per_cation_site_A3": 33.21, "by_element": {"Be": {"coordination": 3.3, "bond_A": 1.628, "bader_charge_e": 1.76}, "Hf": {"coordination": 6.5, "bond_A": 2.116, "bader_charge_e": 2.72}, "Zr": {"coordination": 6.5, "bond_A": 2.132, "bader_charge_e": 2.68}, "O": {"coordination": 3.0, "bond_A": 2.054, "bader_charge_e": -1.37}}, "mean_anion_shifts_from_fluorite_A": {"tetragonal_along_a": 0.337, "polar_along_c": 0.223, "antipolar_along_c": 0.305}, "rms_shift_from_the_pure_phase_A": 0.33}, "r²SCAN": {"a_b_c_A": [5.246, 5.019, 5.088]}, "PBEsol": {"a_b_c_A": [5.223, 5.003, 5.069]}, "LDA": {"a_b_c_A": [5.178, 4.964, 5.026]}, "gap_eV": {"r²SCAN+rVV10": 4.32, "r²SCAN": 4.32, "PBEsol": 3.83, "LDA": 3.83, "HSE06": 5.46}, "lowest_sites_found": [{"what": "anion vacancy", "bonded_sites": ["Be", "Zr", "Zr"], "nearest_dopant_A": 2.1, "nearest_vacancy_A": 2.7}, {"what": "anion vacancy", "bonded_sites": ["Be", "Hf", "Zr"], "nearest_dopant_A": 2.0, "nearest_vacancy_A": 5.2}, {"what": "anion vacancy", "bonded_sites": ["Zr", "Zr", "Zr"], "nearest_dopant_A": 4.7, "nearest_vacancy_A": 2.7}]}, "monoclinic (P2₁/c)": {"search": "PET-MAD relaxed 211 starts, of which 209 kept this phase, and r²SCAN+rVV10 refined 17.", "r²SCAN+rVV10": {"a_b_c_A": [5.3, 5.122, 5.162], "angles_deg": [90.0, 90.0, 99.1], "volume_per_cation_site_A3": 34.59, "by_element": {"Be": {"coordination": 3.0, "bond_A": 1.553, "bader_charge_e": 1.76}, "Hf": {"coordination": 6.4, "bond_A": 2.111, "bader_charge_e": 2.71}, "Zr": {"coordination": 6.6, "bond_A": 2.137, "bader_charge_e": 2.68}, "O": {"coordination": 3.0, "bond_A": 2.044, "bader_charge_e": -1.37}}}, "r²SCAN": {"a_b_c_A": [5.321, 5.142, 5.168], "angles_deg": [90.0, 90.0, 99.3]}, "PBEsol": {"a_b_c_A": [5.295, 5.121, 5.159], "angles_deg": [90.0, 90.0, 99.4]}, "LDA": {"a_b_c_A": [5.246, 5.076, 5.122], "angles_deg": [90.0, 90.0, 99.4]}, "gap_eV": {"r²SCAN+rVV10": 3.96, "r²SCAN": 4.04, "PBEsol": 3.58, "LDA": 3.51, "HSE06": 5.12}, "last_filled_and_first_empty_levels'_shifts_from_the_polar_phase_eV": {"HSE06": [0.08, -0.26]}, "lowest_sites_found": [{"what": "anion vacancy", "bonded_sites": ["Be", "Hf", "Zr"], "nearest_dopant_A": 2.0, "nearest_vacancy_A": 2.8}, {"what": "anion vacancy", "bonded_sites": ["Be", "Be", "Hf", "Hf"], "nearest_dopant_A": 2.1, "nearest_vacancy_A": 5.4}, {"what": "anion vacancy", "bonded_sites": ["Be", "Hf", "Zr"], "nearest_dopant_A": 2.1, "nearest_vacancy_A": 2.8}]}, "antipolar orthorhombic (Pbca)": {"search": "PET-MAD relaxed 227 starts, of which 216 kept this phase, and r²SCAN+rVV10 refined 7.", "r²SCAN+rVV10": {"a_b_c_A": [5.199, 5.044, 5.067], "volume_per_cation_site_A3": 33.22, "by_element": {"Be": {"coordination": 3.0, "bond_A": 1.563, "bader_charge_e": 1.76}, "Hf": {"coordination": 6.5, "bond_A": 2.116, "bader_charge_e": 2.72}, "Zr": {"coordination": 6.6, "bond_A": 2.141, "bader_charge_e": 2.69}, "O": {"coordination": 3.0, "bond_A": 2.047, "bader_charge_e": -1.37}}}, "r²SCAN": {"a_b_c_A": [5.21, 5.059, 5.082]}, "PBEsol": {"a_b_c_A": [5.194, 5.039, 5.063]}, "LDA": {"a_b_c_A": [5.152, 4.997, 5.021]}, "gap_eV": {"r²SCAN+rVV10": 4.23, "r²SCAN": 4.27, "PBEsol": 3.75, "LDA": 3.74, "HSE06": 5.37}, "last_filled_and_first_empty_levels'_shifts_from_the_polar_phase_eV": {"HSE06": [-0.06, -0.15]}, "lowest_sites_found": [{"what": "anion vacancy", "bonded_sites": ["Be", "Hf", "Zr", "Zr"], "nearest_dopant_A": 2.2, "nearest_vacancy_A": 2.9}, {"what": "anion vacancy", "bonded_sites": ["Be", "Be", "Hf", "Hf"], "nearest_dopant_A": 2.2, "nearest_vacancy_A": 3.6}, {"what": "anion vacancy", "bonded_sites": ["Be", "Hf", "Hf"], "nearest_dopant_A": 2.0, "nearest_vacancy_A": 2.9}]}, "tetragonal (P4₂/nmc)": {"search": "PET-MAD relaxed 243 starts, of which 212 kept this phase, and r²SCAN+rVV10 refined 15.", "r²SCAN+rVV10": {"a_b_c_A": [5.16, 5.056, 5.043], "volume_per_cation_site_A3": 32.89, "by_element": {"Be": {"coordination": 3.5, "bond_A": 1.624, "bader_charge_e": 1.76}, "Hf": {"coordination": 6.5, "bond_A": 2.126, "bader_charge_e": 2.73}, "Zr": {"coordination": 6.5, "bond_A": 2.139, "bader_charge_e": 2.69}, "O": {"coordination": 3.0, "bond_A": 2.062, "bader_charge_e": -1.37}}, "rms_shift_from_the_pure_phase_A": 0.35, "share_of_Hf_and_Zr_with_eight_bonds_of_those_that_vacancies_allow": 0.72}, "r²SCAN": {"a_b_c_A": [5.176, 5.068, 5.055]}, "PBEsol": {"a_b_c_A": [5.151, 5.05, 5.038]}, "LDA": {"a_b_c_A": [5.103, 5.008, 4.997]}, "gap_eV": {"r²SCAN+rVV10": 4.28, "r²SCAN": 4.31, "PBEsol": 3.78, "LDA": 3.77, "HSE06": 5.41}, "last_filled_and_first_empty_levels'_shifts_from_the_polar_phase_eV": {"HSE06": [0.08, 0.03]}, "lowest_sites_found": [{"what": "anion vacancy", "bonded_sites": ["Be", "Hf", "Zr", "Zr"], "nearest_dopant_A": 2.1, "nearest_vacancy_A": 3.6}, {"what": "anion vacancy", "bonded_sites": ["Be", "Hf", "Zr", "Zr"], "nearest_dopant_A": 2.1, "nearest_vacancy_A": 3.6}, {"what": "anion vacancy", "bonded_sites": ["Be", "Hf", "Zr", "Zr"], "nearest_dopant_A": 2.1, "nearest_vacancy_A": 6.4}]}, "non-polar orthorhombic (Pbcn)": {"search": "PET-MAD relaxed 523 starts, of which 17 kept this phase, and r²SCAN+rVV10 refined 2.", "not_found": "In r²SCAN+rVV10 it relaxed to a structure nearer to the tetragonal phase. It ended 0.40 Å rms from the pure tetragonal phase, with 4 atoms over 0.7 Å from its sites, and 12% of the way to the polar phase. That end lies at -35.4 meV per formula unit from the polar phase."}}, "r²SCAN+rVV10_structure_of_the_polar_phase": {"cell_A": [[10.462, 0.0, 0.0], [0.0, 10.01, 0.0], [0.0, 0.0, 10.147]], "fractional_positions": {"Be": "0.9577 0.9649 0.0632; 0.1877 0.5137 0.3006; 0.5526 0.4171 0.5120", "Hf": "0.0234 0.0127 0.4896; 0.9855 0.2384 0.7512; 0.0075 0.5081 0.5034; 0.9882 0.7483 0.2447; 0.2676 0.2522 0.4985; 0.2566 0.7235 0.4649; 0.5049 0.2570 0.2726; 0.4871 0.2469 0.7511; 0.5209 0.5159 0.9914; 0.4918 0.7307 0.2581; 0.7244 0.0124 0.7551; 0.7716 0.2443 0.9948; 0.7781 0.2364 0.4982; 0.7700 0.7477 0.9942", "Zr": "0.9921 0.2511 0.2360; 0.0276 0.5208 0.0040; 0.9838 0.7547 0.7473; 0.2323 0.0268 0.2339; 0.2386 0.0255 0.7459; 0.2597 0.2495 0.9825; 0.2336 0.5185 0.7338; 0.2696 0.7415 0.9865; 0.5075 0.0271 0.0219; 0.5156 0.0061 0.4943; 0.4885 0.7272 0.7299; 0.7388 0.0122 0.2484; 0.7350 0.5143 0.2506; 0.7383 0.5131 0.7440; 0.7633 0.7411 0.4974", "O": "0.1434 0.1712 0.1244; 0.1221 0.1530 0.3690; 0.1312 0.1532 0.6139; 0.1306 0.1456 0.8630; 0.0958 0.4279 0.1901; 0.1865 0.4217 0.4370; 0.0657 0.4138 0.6817; 0.1911 0.4262 0.9276; 0.1288 0.6809 0.1098; 0.1000 0.6334 0.3649; 0.1261 0.6535 0.6109; 0.1209 0.6547 0.8631; 0.0611 0.9276 0.1748; 0.1838 0.9056 0.4061; 0.0866 0.9119 0.6720; 0.3873 0.1722 0.1331; 0.3715 0.1137 0.3724; 0.3818 0.1043 0.6248; 0.3703 0.1059 0.8816; 0.4382 0.3485 0.4406; 0.3152 0.3384 0.6845; 0.4345 0.3479 0.9248; 0.4109 0.6581 0.0892; 0.3284 0.6167 0.3182; 0.3656 0.6326 0.6097; 0.3770 0.6015 0.8600; 0.3242 0.9157 0.0855; 0.4249 0.8364 0.4262; 0.3236 0.8498 0.8117; 0.6365 0.1504 0.1288; 0.6263 0.1439 0.3782; 0.6343 0.1452 0.6259; 0.6105 0.1500 0.8811; 0.5504 0.4230 0.1757; 0.6746 0.3965 0.4221; 0.5695 0.4077 0.6668; 0.6864 0.4136 0.9228; 0.6461 0.6458 0.1192; 0.6251 0.6515 0.3675; 0.6400 0.6469 0.6239; 0.6185 0.6518 0.8690; 0.5566 0.9163 0.1926; 0.6845 0.9139 0.4308; 0.5540 0.9090 0.6739; 0.6558 0.9089 0.9337; 0.8851 0.0996 0.1103; 0.8760 0.1072 0.3656; 0.8888 0.1030 0.6166; 0.8505 0.1258 0.8558; 0.8202 0.3427 0.1755; 0.9342 0.3420 0.4211; 0.8245 0.3464 0.6678; 0.9432 0.3446 0.9348; 0.8883 0.6100 0.1268; 0.8635 0.6050 0.3769; 0.8843 0.6134 0.6262; 0.8711 0.6156 0.8746; 0.8191 0.8467 0.1731; 0.9346 0.8433 0.4289; 0.8148 0.8478 0.6884; 0.9344 0.8623 0.9418"}}, "run_times": ["one phase's search with PET-MAD, and its r²SCAN+rVV10 relaxations in our DFT code, 20 runs (93 atoms): 934 to 7,716 s each on 8 vCPUs (AMD EPYC).", "tighter r²SCAN+rVV10 relaxations of the phases in our DFT code, 12 runs (93 atoms): 44 to 284 s each on 8 vCPUs (AMD EPYC, Intel Xeon).", "r²SCAN+rVV10 single points in our DFT code, with a search for lower electronic states and Bader charges (93 atoms): 785 s on 16 vCPUs (AMD EPYC).", "the phases, bands and saddle relaxed again in r²SCAN, in our DFT code, with steps from PET-MAD (93 atoms): 247 s on 8 vCPUs (AMD EPYC).", "tighter r²SCAN relaxations of the phases in our DFT code (93 atoms): 710 s on 8 vCPUs (Intel Xeon).", "r²SCAN single points in our DFT code, with a search for lower electronic states (93 atoms): 216 s on 16 vCPUs (AMD EPYC).", "the phases, bands and saddle relaxed again in PBEsol, in our DFT code, with steps from PET-MAD (93 atoms): 167 s on 8 vCPUs (AMD EPYC).", "tighter PBEsol relaxations of the phases in our DFT code (93 atoms): 547 s on 8 vCPUs (Intel Xeon).", "PBEsol single points in our DFT code, with a search for lower electronic states (93 atoms): 55 s on 16 vCPUs (AMD EPYC).", "the phases, bands and saddle relaxed again in LDA, in our DFT code, with steps from PET-MAD (93 atoms): 322 s on 8 vCPUs (AMD EPYC).", "tighter LDA relaxations of the phases in our DFT code (93 atoms): 112 s on 8 vCPUs (AMD EPYC).", "LDA single points in our DFT code, with a search for lower electronic states (93 atoms): 54 s on 16 vCPUs (AMD EPYC).", "HSE06 single points in our DFT code, with a search for lower electronic states (93 atoms): 39 s on one H200.", "r²SCAN+rVV10 single points in our DFT code, with a search for lower electronic states, 2 runs (93 atoms): 138 to 145 s each on 16 vCPUs (AMD EPYC)."]}